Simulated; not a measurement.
{"formula": "Ca2ZrS4", "space_group": "Pbam", "property": "lattice thermal conductivity", "of": {"temperature_K": 300}, "method": {"name": "the phonons' Boltzmann equation with three-phonon, four-phonon and isotope scattering, and wave-like tunnelling between branches, on forces from r²SCAN", "program": "The DFT code, phono3py 4.13 and FourPhonon 1.3, with our own scripts for the force constants", "known_error": "In our test of r²SCAN near 300 K on 7 crystals with such strongly damped phonons, it was typically a factor of 1.4 from the measured value, and mostly too low."}, "notes": ["The crystal is taken as perfectly ordered, and any mixing of its elements on one kind of site, as in a solid solution, would usually lower the conductivity, and greatly if their masses differ widely.", "The conductivity is a mean over directions, for the perfect lattice as it is at 0 K, whether or not that survives to this temperature.", "The force constants were fitted to the forces in 100 randomly displaced supercells, with Born charges found by perturbation theory with r²SCAN.", "The strongest bonds set the cubic forces' share, which says little of a loosely held atom.", "The carriers' medians are weighted by the heat that each mode carries, and that of the free path needn't be the product of the other two. These medians follow whichever modes still carry the heat, so more scattering can raise them.", "The carriers' speed along a direction is only its part that way, and the figures that name no direction are of the mean.", "Branches are counted from the lowest at each wavevector.", "The phonons' mesh has 525 wavevectors, and a listed mode's share of the heat is that of all its equivalent wavevectors together. The modes nearest Γ also stand for the longer waves that the mesh misses, so their shares, and those of the lowest frequencies, depend on the mesh. The four-phonon rates are sampled at random, so the lifetime and share of a mode that is scattered mostly that way can be far off.", "Tunnelling between branches is in the conductivity, and is left out of the shares of the heat and of the medians.", "An element's sites are numbered in the order in which the structure lists them.", "Wavevectors q are in the reciprocal axes of the conventional cell.", "The remaining notes are on the crystal's structure and ground state.", "The gap in r²SCAN is typically 20 to 30% too narrow, by our tests."], "caution": "Some of these results are doubtful; see the notes after them.", "structure": {"cell": {"a": 6.999, "b": 11.764, "c": 3.888}, "sites": [["Ca", "4g", 0.0943, 0.3169, 0], ["Zr", "2b", 0, 0, 0.5], ["S", "4g", 0.238, 0.0453, 0], ["S", "4h", 0.1213, 0.7965, 0.5]], "relaxed_in": "r²SCAN", "starting_structure": "a calculated one from the Alexandria database"}, "values": {"conductivity_W_per_m_K": 2.6, "conductivity_by_axis_W_per_m_K": {"a": 2.0, "b": 1.7, "c": 4.0}, "isotopically_pure_conductivity_W_per_m_K": 2.6, "conductivity_in_100_nm_grains_W_per_m_K": 2.0, "conductivity_by_axis_within_one_100_nm_grain_W_per_m_K": {"a": 1.7, "b": 1.2, "c": 3.1}, "frequency_below_which_heat_is_carried_in_100_nm_grains_cm-1": {"50%": 81, "90%": 207}, "percent_of_heat_by_the_lowest_three_branches_in_100_nm_grains": 39, "lattice_thermal_diffusivity_mm2_per_s": 1.5, "isochoric_heat_capacity_MJ_per_m3_K": 1.66, "heat_carriers": {"median_free_path_nm": 9.9, "median_speed_km_per_s": 2.9, "median_lifetime_ps": 3.4, "percent_of_heat_capacity_that_carries_half_the_heat": 1.3}, "heat_carriers_along_the_best_direction": {"median_speed_km_per_s": 2.5, "median_lifetime_ps": 3.2, "percent_of_heat_capacity_that_carries_half_the_heat": 0.94}, "heat_carriers_along_the_worst_direction": {"median_speed_km_per_s": 2.2, "median_lifetime_ps": 6.7, "percent_of_heat_capacity_that_carries_half_the_heat": 0.26}, "frequency_below_which_heat_is_carried_cm-1": {"50%": 59, "90%": 186}, "percent_of_heat_by_frequency_cm-1": {"0 to 25": 15, "25 to 50": 27, "50 to 75": 16, "75 to 100": 11, "100 to 125": 8, "125 to 150": 8, "150 to 175": 4, "175 to 200": 3, "200 to 225": 3, "225 to 250": 2, "over 250": 4}, "percent_of_heat_by_branch": {"1": 15, "2": 21, "3": 15, "4": 7, "5": 5, "6": 3, "7 to 42": 34}, "modes_that_carry_the_most_heat": [{"branch": 2, "at": "q = (0, 0, 1/15)", "equivalent_wavevectors": 2, "frequency_cm-1": 20, "speed_km_per_s": 3.5, "lifetime_ps": 130, "percent_of_heat": 6.3}, {"branch": 3, "at": "q = (0, 1/5, 0)", "equivalent_wavevectors": 2, "frequency_cm-1": 28, "speed_km_per_s": 4.9, "lifetime_ps": 38, "percent_of_heat": 3.4}, {"branch": 3, "at": "q = (0, 0, 1/15)", "equivalent_wavevectors": 2, "frequency_cm-1": 36, "speed_km_per_s": 6.2, "lifetime_ps": 23, "percent_of_heat": 3.4}, {"branch": 3, "at": "q = (0, 1/5, 1/15)", "equivalent_wavevectors": 4, "frequency_cm-1": 48, "speed_km_per_s": 5.8, "lifetime_ps": 11, "percent_of_heat": 2.5}, {"branch": 2, "at": "q = (0, 1/5, 0)", "equivalent_wavevectors": 2, "frequency_cm-1": 20, "speed_km_per_s": 3.1, "lifetime_ps": 57, "percent_of_heat": 2.1}, {"branch": 1, "at": "q = (0, 1/5, 1/15)", "equivalent_wavevectors": 4, "frequency_cm-1": 24, "speed_km_per_s": 2.8, "lifetime_ps": 36, "percent_of_heat": 1.8}, {"branch": 2, "at": "q = (1/7, 0, 1/15)", "equivalent_wavevectors": 4, "frequency_cm-1": 32, "speed_km_per_s": 3.4, "lifetime_ps": 20, "percent_of_heat": 1.7}, {"branch": 1, "at": "q = (1/7, 1/5, 1/15)", "equivalent_wavevectors": 8, "frequency_cm-1": 29, "speed_km_per_s": 2.9, "lifetime_ps": 15, "percent_of_heat": 1.6}], "heat_capacity_weighted_anharmonic_linewidth_percent_of_frequency": 4.1, "cubic_forces_at_classical_thermal_displacements_percent_of_harmonic": 19, "four_phonon_percent_of_heat_carrying_phonons_scattering": 16, "tunnelling_percent_of_conductivity": 14}, "ground_state": {"method": "r²SCAN", "program": "dft", "energy_above_hull_meV_per_atom": 23, "magnetic_order": "none"}, "notes_on_the_results": {"notes": ["The conductivity would be 19% higher without four-phonon scattering, and 1% lower in the relaxation-time approximation.", "Our own correction for the longest sound waves, which phono3py's mesh samples poorly, gives 11% of the conductivity.", "The grains' walls are taken to scatter every phonon. The conductivity in grains includes 0.35 W/(m K) of tunnelling, which was calculated again with the walls' scattering added to the modes' widths. The values by axis within one grain include tunnelling.", "Tunnelling isn't calculated again for the mean values without four-phonon scattering and with one isotope of each element, but is held at 0.35 W/(m K).", "By the fitted force constants, the lowest optical mode at Γ is 45 cm⁻¹, moving the atoms mostly along c, with 93% of its kinetic energy on Zr; and the lowest mode of the waves that double the cell, at q = (0, 1/2, 0), is 38 cm⁻¹, moving the atoms mostly along c, with 76% of its kinetic energy on Zr and 17% on S (12% on S1). Under 40 cm⁻¹ the fit can be off by tens of cm⁻¹, and can hide a weak instability. A mode can be low because its atoms are heavy, so these shares needn't show which atom is held most loosely.", "At 300 K its phonons are strongly damped. Heat then also shifts their frequencies, which is left out, and can change the value by a third or more.", "A separate calculation of its harmonic spectrum, by frozen waves, found no imaginary mode at its own wavevectors.", "The remaining notes are on the crystal's structure and ground state.", "Another structure of this formula, one from our own calculations in space group Cmmm, lies 21 meV per atom below the crystal."]}, "run_times": {"this_property": ["Drawing of randomly displaced supercells: 1 s on 4 vCPUs (AMD EPYC).", "r²SCAN single point, 104 runs: from 6 s (42 atoms, 2×2×2 k-mesh) to 31 s (70 atoms, 16 k-points) on 16 vCPUs (AMD EPYC), summing to 25 min.", "r²SCAN DFPT permittivity and Born charges with their ground state (14 atoms, 48 k-points, further k-points of its own for the field's response): 43 s on 16 vCPUs (AMD EPYC).", "phono3py and FourPhonon, phonon Boltzmann transport with three-phonon scattering and randomly sampled four-phonon processes, after a fit of force constants to given forces (14 atoms, 525 three-phonon q-points): 3.1 min on 16 vCPUs (AMD EPYC).", "Together these used 7.6 vCPU-hours."]}}